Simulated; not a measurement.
{"formula": "CrVF5", "space_group": "C2/c", "property": "electric field gradients and quadrupole couplings", "method": {"name": "r²SCAN+U (U = 1 eV on Cr and 1 eV on V)", "program": "dft", "known_error": "In our tests on 74 crystals, none a known magnet or with a U, 83 quadrupole couplings lay typically 10% from the measured ones, but small ones can be far off, and in four salts with nearly degenerate d orbitals Fe's Mössbauer splittings were mostly 1.6 to 3 times too large."}, "notes": ["The gradients are for atoms at rest. Vzz is the tensor's principal value of largest size. A coupling is the size of eQVzz/h, for the isotope's tabulated quadrupole moment Q (Stone, IAEA, INDC(NDS)-0833, 2021). A site's number counts its element's sites in the structure's order.", "The gradients are those of the magnetic state, whose order, uneven filling of the orbitals or slight distortion can give a site a gradient or an asymmetry that the structure's symmetry forbids. Where it makes a site's atoms differ, the largest is given. An NQR line leaves out the hyperfine field of that order, which would split it.", "The remaining notes are on the crystal's structure and ground state.", "In our tests on five chlorides and bromides, the gap in r²SCAN with a U was up to 1.5 eV too narrow. We have tested no fluoride, whose gap may be several eV too narrow.", "r²SCAN+U can choose the wrong magnetic order, or give one to a crystal that really has none."], "caution": "The crystal's structure or ground state is in some doubt; see the notes after the results.", "structure": {"cell": {"a": 8.603, "b": 6.305, "c": 7.544, "beta": 116.8}, "sites": [["Cr", "4e", 0, 0.4599, 0.25], ["V", "4a", 0, 0, 0], ["F", "4e", 0, 0.1135, 0.25], ["F", "8f", 0.0255, 0.2925, 0.9555], ["F", "8f", 0.2466, 0.0388, 0.6367]], "relaxed_in": "r²SCAN+U (U = 1 eV on Cr and 1 eV on V)", "starting_structure": "a calculated one from the Alexandria database"}, "values": {"sites": {"Cr": {"Vzz_1e21_V_per_m2": 7.98, "asymmetry": 0.36, "isotope": "53Cr", "quadrupole_coupling_size_MHz": 28.9, "highest_NQR_line_MHz": 14.8}, "V": {"Vzz_1e21_V_per_m2": -7.04, "asymmetry": 0.22, "Vzz_axis": "towards a neighbouring F", "isotope": "51V", "quadrupole_coupling_size_MHz": 8.85, "highest_NQR_line_MHz": 1.89}, "F1": {"Vzz_1e21_V_per_m2": -8.34, "asymmetry": 0.59}, "F2": {"Vzz_1e21_V_per_m2": 7.39, "asymmetry": 0.19}, "F3": {"Vzz_1e21_V_per_m2": 10.9, "asymmetry": 0.2}}}, "ground_state": {"method": "r²SCAN+U", "program": "dft", "energy_above_hull_meV_per_atom": 68, "magnetic_order": "antiferromagnetic"}, "notes_on_the_results": {"notes": ["By Löwdin's projections, V's d orbitals hold 3.08 electrons, and dxy + dx²−y² − (dxz + dyz)/2 − dz² is −0.68, with z along the axis of Vzz. These counts move charge from anions to cations, so they compare only between sites with like neighbours, and to about 0.03 electron. A positive imbalance makes Vzz more positive, but uneven p orbitals, which aren't counted, often outweigh it.", "The remaining notes are on the crystal's structure and ground state.", "Another structure of this formula, one built by analogy in space group C2/c too but with its atoms arranged differently, lies 12 meV per atom below the crystal.", "The electrons with a U may settle in several states, and this is the lowest that a search found in this cell."]}, "run_times": {"this_property": ["r²SCAN+U single point with electric field gradients (28 atoms, 120 k-points, spin-polarised): 30 s on 16 vCPUs (AMD EPYC).", "r²SCAN+U single point (28 atoms, 120 k-points, spin-polarised): 41 s on 16 vCPUs (AMD EPYC).", "Together these used 19 vCPU-minutes."]}}